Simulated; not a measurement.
{"material": "amorphous Pd₄₀Cu₃₀P₂₀Ni₁₀", "nominal_atomic_percent": {"Cu": 30.0, "Ni": 10.0, "P": 20.0, "Pd": 40.0}, "how_its_cells_were_made": "The learned potential PET-MAD-S 1.6 cooled 6 melts of about 100 atoms (starting temperature 1500 to 1600 K) at 16 to 18 K/ps, with its pressure corrected to DFT's, to 45% of their starting temperature, and then to 300 K in a few ps. VASP, in r²SCAN at one k-point, without spin, then relaxed each glass's atoms and volume at 0 K. So fast a quench leaves more disorder than a real glass has, and the composition may really crystallise or unmix.", "cell": "Number 2 of 6. One cell's values scatter about the glass's.", "atoms_in_the_cell": {"Cu": 30, "Ni": 10, "P": 20, "Pd": 40}, "structure": {"method": "A learned potential's quench, relaxed in r²SCAN by VASP.", "cubic_cell_side_angstrom": 11.029, "positions_angstrom": {"Cu": [[6.34, 7.74, 5.71], [7.65, 5.4, 0.46], [1.09, 9.27, 6.76], [7.44, 8.76, 8.51], [8.75, 7.53, 1.16], [10.33, 0.08, 6.61], [5.17, 1.04, 3.0], [0.59, 7.47, 9.05], [10.1, 8.69, 5.4], [9.06, 6.97, 9.59], [9.94, 8.84, 7.93], [0.14, 6.91, 6.72], [0.02, 2.63, 7.25], [9.3, 3.21, 1.17], [0.8, 3.23, 1.46], [6.92, 9.53, 1.65], [10.34, 8.07, 2.97], [2.91, 7.0, 8.18], [3.32, 8.23, 6.08], [8.65, 2.64, 6.18], [10.76, 1.15, 2.28], [5.54, 2.93, 0.86], [1.47, 1.06, 0.33], [2.41, 0.51, 2.55], [8.83, 10.9, 8.56], [8.95, 9.3, 10.55], [3.01, 2.95, 10.65], [1.6, 0.79, 5.97], [10.18, 5.47, 0.46], [8.52, 7.23, 6.85]], "Ni": [[5.22, 9.87, 6.63], [3.97, 1.18, 6.61], [5.02, 9.65, 9.06], [9.28, 10.09, 1.99], [6.38, 3.9, 9.74], [1.34, 2.36, 3.85], [2.39, 7.15, 1.84], [4.42, 9.77, 2.26], [0.14, 10.11, 9.67], [7.42, 1.9, 8.51]], "P": [[7.28, 2.23, 3.95], [10.8, 1.02, 8.82], [5.49, 5.67, 4.06], [7.52, 3.99, 7.76], [7.41, 2.24, 10.78], [9.05, 5.52, 2.48], [8.42, 9.21, 3.83], [10.74, 1.89, 5.13], [6.58, 10.98, 7.94], [4.94, 9.54, 0.2], [3.34, 2.92, 8.23], [10.73, 5.32, 9.33], [5.63, 5.78, 10.6], [2.43, 9.02, 3.03], [2.11, 5.89, 6.01], [0.02, 10.29, 0.8], [2.38, 4.94, 1.69], [3.36, 1.72, 4.41], [5.07, 7.88, 7.68], [3.12, 10.33, 7.22]], "Pd": [[0.43, 4.42, 5.31], [7.23, 7.16, 3.21], [1.51, 4.79, 8.0], [4.16, 0.69, 0.53], [0.59, 10.3, 4.05], [3.35, 2.92, 2.2], [4.48, 5.89, 6.29], [6.49, 1.15, 5.83], [5.4, 3.41, 7.15], [2.29, 9.6, 0.75], [6.59, 6.19, 8.33], [4.42, 7.73, 3.75], [4.74, 5.54, 1.69], [9.57, 0.96, 10.88], [2.14, 1.01, 8.73], [8.92, 3.79, 9.72], [2.43, 9.27, 9.1], [9.48, 3.32, 3.69], [0.38, 5.5, 2.73], [6.86, 10.96, 10.47], [1.72, 5.69, 10.69], [7.07, 4.29, 2.78], [3.99, 4.92, 9.22], [7.99, 9.82, 6.25], [4.92, 1.52, 9.13], [0.14, 7.99, 0.47], [9.49, 6.2, 4.67], [7.19, 5.11, 5.65], [9.57, 4.94, 7.31], [7.57, 1.21, 1.89], [1.36, 7.56, 4.5], [0.47, 3.02, 9.89], [2.81, 3.39, 6.02], [6.66, 7.87, 10.73], [6.24, 9.89, 4.1], [3.89, 7.46, 10.72], [3.06, 5.24, 3.93], [5.17, 3.29, 4.41], [9.0, 0.54, 4.25], [3.53, 10.39, 4.66]]}}, "density": {"method": "The volume that VASP's r²SCAN gave after the learned potential's quench.", "known_error": "Against 31 measured amorphous metals it was 3% high on average, and its root-mean-square error in a change was 9%.", "g_per_cm3": 9.12}, "resistivity": {"method": "Calculated by the Kubo–Greenwood formula, in r²SCAN without spin, by our plane-wave PAW DFT code, at 500 eV on a shifted 3×3×3 mesh. The formula's delta function is broadened to a half-width of 0.1 eV at 1/e of its height. The conductivity is averaged over the axes. The structure is VASP's relaxed one, with no thermal motion, so the temperature enters only by the Fermi function. Spin–orbit coupling, localisation beyond the cell, and a real sample's impurities, voids and surfaces are left out.", "known_error": "It narrowly missed our bar on 93 measured amorphous metals with under 40% of Mn, Fe and Co. It was about 10% low on average, and the root-mean-square error of the logarithm was 26% (32% among films), against 53% for one constant. By a split made afterwards, the 71 that are based on transition metals give 21% against 28%, with 83% of clearly different pairs in the right order, where our bar is 85%. All ten that measure over 300 µΩ cm came out at 0.4 to 0.7 of that. Only one of the 93 held nitrogen, and none was a boride or phosphide of an early transition metal.", "at_300_k_microohm_cm": 169.0, "at_other_broadenings_microohm_cm": {"0.05 eV": 177.0, "0.2 eV": 158.0, "0.4 eV": 156.0}, "notes_on_the_results": {"cautions": ["Among the checked alloys that were calculated at 100 to 200 µΩ cm, one constant did as well as this method (22%), so a small difference from another such alloy may not be real."]}}, "density_of_states": {"method": "Our sums over the same levels, in r²SCAN without spin, by our plane-wave PAW DFT code, each broadened by exp(−x²/s²) with s = 0.15 eV, and counting both spins.", "known_error": "It wasn't checked against measurements. A measured Sommerfeld coefficient is larger than the bare one, by the electrons' coupling to vibrations and spins.", "at_the_fermi_level_per_ev_and_atom": 0.38}, "run_times": ["r²SCAN ground state and Kubo–Greenwood sums in our DFT code (100 atoms): 215 s on 16 vCPUs (AMD EPYC)."]}